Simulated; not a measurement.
{"formula": "Tm2Co7B3", "space_group": "P6/mmm", "property": "magnetic moments under pressure", "method": {"name": "r²SCAN, from cells of slightly less and more volume with the shape and atoms relaxed, at 0 K", "program": "our DFT code", "known_error": "In our tests of r²SCAN on three strongly magnetic metals, the net moment's fall with pressure was within 12% of the measured one in two of them, but three times too small in YFe₂, and in 29 crystals whose d ln m/d ln V was 1 or more, another meta-GGA found no magnetic order in half, and typically differed by a factor of two in the rest; none of those tests used our PAW files with 4f in the core."}, "notes": ["The remaining notes are on the crystal's structure and ground state.", "Tm is calculated as trivalent, with its 4f electrons held in the core, so their moment and levels are left out. Its PAW file is pslibrary's, regenerated with an added f projector that was set by agreement with VASP.", "r²SCAN puts the magnetic metals Cr, Fe and Co too low in energy beside many of their compounds, so one that has been made can seem unstable, most of all where that element is among its competing phases.", "r²SCAN can give a metal moments that are too large, or that the real one lacks, and can choose the wrong order."], "caution": "Some of these results are doubtful; see the notes after them.", "structure": {"cell": {"a": 4.981, "c": 12.573}, "sites": [["Tm", "1a", 0, 0, 0], ["Tm", "1b", 0, 0, 0.5], ["Tm", "2e", 0, 0, 0.2637], ["Co", "2c", "1/3", "2/3", 0], ["Co", "6i", 0.5, 0, 0.1531], ["Co", "6i", 0.5, 0, 0.3849], ["B", "2d", "1/3", "2/3", 0.5], ["B", "4h", "1/3", "2/3", 0.2705]], "relaxed_in": "r²SCAN", "starting_structure": "a calculated one from the Materials Project"}, "values": {"log_moment_slope_with_log_volume": 1.09, "hydrostatic_bulk_modulus_GPa": 198}, "ground_state": {"method": "r²SCAN", "program": "our DFT code", "energy_above_hull_meV_per_atom": 23, "magnetic_order_without_4f_moments": "ferromagnetic", "kind_of_order_is_decided_in_this_method": false}, "notes_on_the_results": {"notes": ["With 2% less and more volume (steps of 0.02 in ln V), and the shape and atoms relaxed, in the same magnetic order, the pressure changes by +4.13 and −3.79 GPa, which is a bulk modulus of 198 GPa. Each 1% of volume changes a by 0.34% and c by 0.32%.", "The integral of the spin density's size, which is 0.66 μB per atom, changes by −2.25% when squeezed and by +2.11% when stretched, so d ln m/d ln V is 1.09. The net moment changes by −0.087 and +0.077 μB per formula unit.", "Its elastic constants didn't settle whether the structure is mechanically stable, and these results are for it with its symmetry kept.", "The remaining notes are on the crystal's structure and ground state.", "The magnetic order is undecided, since the lowest states are too close to rank with confidence."]}, "run_times": {"this_property": ["Our DFT code, r²SCAN relaxation in a fixed cell, 5 runs (24 atoms, 400 k-points, spin-polarised): from 71 s (1 step) to 6.0 min (4 steps) on 16 vCPUs, summing to 15 min."]}}